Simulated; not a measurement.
{"formula": "MgCr2O4", "space_group": "Cmcm", "property": "the elastic constants, and the bulk, shear and Young's moduli", "method": {"name": "small strains, starting from the crystal as relaxed in r²SCAN+rVV10", "program": "our DFT code", "run_in": "r²SCAN+rVV10", "as_run": ["Our DFT code strained the relaxed crystal, in r²SCAN+rVV10."], "in_general": "The cell is strained slightly along each independent direction, its atoms are relaxed, and the elastic constants are read from the stresses, in the ground state's own method and magnetic order. The moduli are Hill's means for a dense polycrystal at 0 K. They say how a perfect crystal gives at first, and nothing of when it yields or breaks. Our DFT code, VASP or ABINIT gives the forces and stresses, and our own scripts fit the constants to them. Outside our DFT code they also relax the atoms, and they correct VASP's stress for its cutoff."}, "notes": ["Our DFT code strained the relaxed crystal, in r²SCAN+rVV10."], "structure": {"cell": {"a": 2.834, "b": 9.464, "c": 9.647}, "sites": [["Mg", "4c", 0, 0.1132, 0.25], ["Cr", "8f", 0, 0.3677, 0.0714], ["O", "4a", 0, 0, 0], ["O", "4c", 0, 0.4618, 0.25], ["O", "8f", 0, 0.2719, 0.6145]], "relaxed_in": "r²SCAN+rVV10", "starting_structure": "a calculated one from the Materials Project"}, "values": {"bulk_modulus_in_GPa": 210, "shear_modulus_in_GPa": 109, "Young's_modulus_in_GPa": 279}, "notes_on_the_results": {"notes": ["Elastic constants in GPa (atoms relaxed under strains of about 1%, x along a and y in the plane of a and b, averaged over magnetic domains): C₁₁ = 401, C₁₂ = 130, C₁₃ = 81.8, C₂₂ = 381, C₂₃ = 146, C₃₃ = 394, C₄₄ = 134, C₅₅ = 48.8, C₆₆ = 138.", "A polycrystal, by Hill's mean: bulk modulus 210 GPa, shear modulus 109 GPa, Young's modulus 279 GPa, Poisson's ratio 0.28."]}, "run_times": {"this_calculation": ["Our DFT code, r²SCAN+rVV10 relaxation in a fixed cell for the elastic constants, 9 runs (28 atoms, 90 k-points, spin-polarised): from 12 s (2 steps) to 92 s (5 steps) on 16 vCPUs, summing to 5.7 min."]}}